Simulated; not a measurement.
{"formula": "Cs2Pt3S4", "space_group": "Fmmm", "property": "phonon spectrum", "method": {"name": "harmonic phonons by finite displacements in r²SCAN+rVV10", "program": "The DFT code for the forces and phonopy 4.13 for the interpolation, with our own scripts for the force constants and sums", "known_error": "In our tests of r²SCAN on insulators without moments, the highest optical frequency at Γ, without any longitudinal shift, was typically 1.3% from the measured one (91 crystals) and the entropy at 298 K 1.2% (62), with nine in ten within about 6 and 4%, but one soft polar mode was 30% too low."}, "notes": ["The force constants are from frozen waves at 5 distinct wavevectors, on a superlattice that is at least 12 Å across.", "The LO–TO splitting is from Born charges and ε∞ found by perturbation theory with r²SCAN.", "The sums over the modes are given whether or not the crystal survives to each temperature, and leave out anharmonicity and thermal expansion.", "An instability between the calculated wavevectors could be missed, as could a weak one to a uniform strain.", "The Debye temperature is that of a Debye spectrum with the same mean frequency, and can lie far from the usual one, which rests on the sound waves.", "The dispersion's lines are in the reciprocal axes of the conventional cell, and run from Γ up to the wave that doubles the primitive cell. A point with * is interpolated, which is least sure for the lowest branches, and can make a real mode imaginary. At ζ = 0 the longitudinal modes have their shift for that direction.", "Wavevectors q are in the reciprocal axes of the conventional cell. After ≡ comes the shortest equivalent one.", "The values leave out spin–orbit coupling.", "The remaining notes are on the crystal's structure and ground state.", "The gap in r²SCAN+rVV10 is typically 20 to 30% too narrow, by our tests."], "caution": "The crystal's structure or ground state is in some doubt; see the notes after the results.", "structure": {"cell": {"a": 6.414, "b": 10.937, "c": 13.447}, "sites": [["Cs", "8i", 0, 0, 0.3444], ["Pt", "4a", 0, 0, 0], ["Pt", "8e", 0.25, 0.25, 0], ["S", "16m", 0, 0.168, 0.1098]], "relaxed_in": "r²SCAN+rVV10", "starting_structure": "a measured one from the Crystallography Open Database"}, "values": {"has_imaginary_modes": false, "highest_frequency_cm-1": 392, "optical_frequencies_at_gamma_cm-1": [53, 60, 60, 65, 68, 69, 70, 106, 108, 121, 123, 178, 259, 261, 266, 269, 270, 283, 284, 300, 302, 316, 320, 392], "frequencies_at_zone_boundary_cm-1": {"q = (0, 0, 1)": [18, 22, 36, 50, 56, 63, 63, 68, 71, 71, 107, 107, 121, 123, 178, 260, 265, 269, 269, 273, 285, 285, 300, 301, 319, 319, 391], "q = (0, 1, 0)": [37, 49, 50, 51, 57, 65, 65, 66, 69, 88, 92, 92, 100, 103, 156, 252, 253, 258, 278, 282, 290, 300, 309, 312, 321, 357, 375], "q = (1, 0, 0) ≡ (0, 1, 1)": [37, 43, 50, 56, 57, 59, 64, 64, 68, 89, 92, 92, 98, 102, 156, 247, 255, 257, 278, 282, 284, 297, 311, 312, 321, 357, 374], "q = (1/2, 1/2, 1/2)": [39, 45, 50, 54, 54, 58, 67, 67, 69, 90, 91, 94, 99, 104, 152, 248, 250, 258, 278, 282, 286, 298, 312, 315, 318, 359, 374]}, "dispersion_cm-1": {"(ζ, 0, 0)": {"ζ = 0": [0, 0, 0, 53, 60, 65, 68, 68, 70, 70, 106, 108, 121, 123, 178, 259, 261, 266, 269, 270, 283, 292, 300, 302, 316, 320, 392], "ζ = 1/2*": [35, 39, 49, 54, 56, 61, 67, 68, 72, 73, 92, 92, 97, 121, 146, 245, 250, 258, 280, 283, 289, 292, 311, 316, 319, 355, 376], "ζ = 1": [37, 43, 50, 56, 57, 59, 64, 64, 68, 89, 92, 92, 98, 102, 156, 247, 255, 257, 278, 282, 284, 297, 311, 312, 321, 357, 374]}, "(0, ζ, 0)": {"ζ = 0": [0, 0, 0, 53, 59, 60, 65, 69, 70, 77, 106, 108, 121, 123, 178, 259, 261, 266, 269, 270, 284, 292, 300, 302, 316, 320, 392], "ζ = 1/2*": [17, 21, 48, 52, 58, 59, 65, 69, 74, 76, 93, 104, 111, 119, 167, 250, 259, 261, 274, 283, 290, 294, 301, 306, 321, 336, 386], "ζ = 1": [37, 49, 50, 51, 57, 65, 65, 66, 69, 88, 92, 92, 100, 103, 156, 252, 253, 258, 278, 282, 290, 300, 309, 312, 321, 357, 375]}, "(0, 0, ζ)": {"ζ = 0": [0, 0, 0, 53, 59, 65, 68, 69, 70, 73, 106, 108, 121, 123, 178, 261, 261, 269, 270, 274, 283, 284, 300, 302, 316, 320, 392], "ζ = 1/2*": [12, 15, 24, 54, 54, 66, 66, 68, 70, 73, 107, 107, 121, 123, 178, 261, 263, 269, 270, 273, 284, 285, 300, 301, 317, 320, 391], "ζ = 1": [18, 22, 36, 50, 56, 63, 63, 68, 71, 71, 107, 107, 121, 123, 178, 260, 265, 269, 269, 273, 285, 285, 300, 301, 319, 319, 391]}}, "density_of_states": {"bin_width_cm-1": 20, "percent_of_modes": [1, 5, 14, 16, 8, 6, 2, 2, 1, 0, 0, 0, 10, 4, 13, 8, 3, 2, 2, 2]}, "mean_frequency_cm-1": 174, "mean_frequency_by_element_cm-1": {"Cs": 59, "Pt": 115, "S": 276}, "debye_temperature_of_the_mean_frequency_K": 334, "widest_gap_cm-1": 67, "branch_groups": [{"branches": 15, "range_cm-1": [0, 178], "kinetic_energy_percent": {"Pt": 51, "Cs": 40}}, {"branches": 12, "range_cm-1": [245, 392], "kinetic_energy_percent": {"S": 89, "Pt": 11}}], "zero_point_energy_meV_per_atom": 32.4, "vibrational_free_energy_meV_per_atom": {"50 K": 31, "100 K": 25, "200 K": 2, "298 K": -32, "600 K": -178, "1000 K": -431}, "vibrational_entropy_J_per_K_mol_atoms": {"50 K": 7.2, "100 K": 15.8, "200 K": 28.6, "298 K": 37.4, "600 K": 54.1, "1000 K": 66.7}, "isochoric_heat_capacity_J_per_K_mol_atoms": {"50 K": 9.7, "100 K": 15.4, "200 K": 21.1, "298 K": 23.0, "600 K": 24.4, "1000 K": 24.8}, "isochoric_specific_heat_at_298_K_J_per_g_K": 0.212, "mean_on_site_force_constant_N_per_m": {"Cs": 28, "Pt": 216, "S": 156}, "rms_displacement_along_one_axis_at_298_K_Å": {"Cs": 0.152, "Pt": 0.12, "S": 0.13}, "rms_displacement_along_one_axis_at_0_K_Å": {"Cs": 0.048, "Pt": 0.034, "S": 0.051}, "rms_displacement_by_axis_at_298_K_Å": {"Cs": {"a": 0.151, "b": 0.147, "c": 0.159}, "Pt": {"a": 0.111, "b": 0.097, "c": 0.148}, "S": {"a": 0.128, "b": 0.113, "c": 0.146}}}, "ground_state": {"method": "r²SCAN+rVV10", "program": "dft", "energy_above_hull_meV_per_atom": 0, "magnetic_order": "none"}, "notes_on_the_results": {"notes": ["The optical frequencies at Γ are without the shift of the longitudinal modes, which takes none above the highest.", "The zone's boundary is listed only where a wave doubles the cell. The softest mode there has 71% of its kinetic energy on Pt, 15% on S and 13% on Cs, and moves the atoms mostly along a.", "The remaining notes are on the crystal's structure and ground state.", "Learned potentials relaxed some other structures of this formula and put them higher, and DFT didn't calculate them, so one may still be lower."]}, "run_times": {"this_property": ["r²SCAN+rVV10 single point (9 atoms, 128 k-points): 14 s on 4 vCPUs (AMD EPYC).", "r²SCAN+rVV10 single point, 43 runs: from 9 s (9 atoms, 128 k-points) to 21 s (18 atoms, 64 k-points) on 16 vCPUs (AMD EPYC), summing to 11 min.", "r²SCAN DFPT permittivity and Born charges with their ground state (9 atoms, 60 k-points, further k-points of its own for the field's response): 14 s on 16 vCPUs (AMD EPYC).", "phonopy, phonon spectrum and thermal properties from given force constants (9 atoms): 3 s on 4 vCPUs (AMD EPYC).", "phonopy, phonon density of states from given force constants (9 atoms): 2 s on 4 vCPUs (AMD EPYC).", "phonopy, phonon dispersion from given force constants (9 atoms): 2 s on 4 vCPUs (AMD EPYC).", "Together these used 3.0 vCPU-hours."]}}